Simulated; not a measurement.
{"formula": "NbMn2", "space_group": "P6_3/mmc", "property": "surface energy and work function", "of": {"face": "(0 0 0 1)", "terminations": ["Nb, with Mn at 0.56 Å beneath it as cut", "3 Mn, with Nb at 1.46 Å beneath it as cut"]}, "method": {"name": "r²SCAN on a slab", "program": "dft", "known_error": "In our r²SCAN tests on four faces of Fe and Ni, work functions were 0.25 to 1.0 eV too low, and Fe's mean surface energy matched measurement; other magnets' are untested."}, "notes": ["The slab was started in the crystal's magnetic order, and no other was tried at the face.", "The surface stress is rough: in our test on one face of a metal, it went from 0.8 to 1.9 N/m with the mesh and the thickness.", "The moments are sizes, for each element's outermost atoms, however deep those lie. Each is within a sphere whose radius is about 0.4 of its atom's shortest bond, so a change in that bond at the face changes the value by that alone.", "The cut breaks 41.1 Nb–Mn (2.87 to 2.96 Å), 13.7 Mn–Mn (2.50 to 2.51 Å) and 4.6 Nb–Nb (2.91 Å) bonds per nm², for the two new faces together.", "The slab's two sides differ, so its energy and stress are their means, and any pair of numbers is in the order of the terminations.", "The slab is bare and stoichiometric. A learned potential (PET-OMat) chose its cut and starting positions, from which r²SCAN relaxed it, with its middle held. A reconstruction may have been missed, and no other thickness was tried.", "The remaining notes are on the crystal's structure and ground state.", "A non-collinear magnetic order, of which none was calculated, may be lower.", "r²SCAN can give a metal moments that are too large, or that the real one lacks, and can choose the wrong order."], "caution": "The crystal's structure or ground state is in some doubt; see the notes after the results.", "structure": {"cell": {"a": 5.028, "c": 8.046}, "sites": [["Nb", "4f", "1/3", "2/3", 0.069], ["Mn", "2a", 0, 0, 0], ["Mn", "6h", 0.8282, 0.6564, 0.25]], "relaxed_in": "r²SCAN", "starting_structure": "a calculated one from the Materials Project", "slab": {"atoms": 48, "thickness_A": 16.1, "surface_cell": {"a": 5.09, "b": 8.6, "gamma": 90.0}}}, "values": {"mean_surface_energy_J_per_m2": 2.6, "work_function_eV": [4.26, 4.25], "mean_tensile_surface_stress_averaged_over_directions_N_per_m": 1.0, "outer_atoms_move_out_from_slab_middle_A": [{"Nb": -0.22}, {"Mn": -0.01}], "moment_within_spheres_of_topmost_atoms_μB": [{"Mn": 3.82}, {"Mn": 3.43}], "their_moment_within_spheres_in_the_crystal_μB": [{"Mn": 2.9}, {"Mn": 2.97}]}, "ground_state": {"method": "r²SCAN", "program": "dft", "energy_above_hull_meV_per_atom": 0, "magnetic_order": "antiferromagnetic"}, "notes_on_the_results": {"notes": ["Another cut of this face gives 2.68 J/m².", "The remaining notes are on the crystal's structure and ground state.", "In its magnetic order, a distortion strains the crystal by up to 1.3% and shifts atoms by up to 0.08 Å, which is averaged out in the structure that is given."]}, "run_times": {"this_property": ["The learned potential PET-OMat, first guess at the structure, which DFT may not use (24 atoms): 10 s on 4 vCPUs (AMD EPYC).", "The learned potential PET-OMat, screening and relaxations of candidate slabs, 3 runs (at most 96 atoms): from 83 s (1 face) to 4.7 min (7 faces) on 16 vCPUs (AMD EPYC), summing to 7.9 min.", "r²SCAN relaxation in a fixed cell, 6 runs (spin-polarised, cell with vacuum): from 4.1 min (48 atoms, 40 k-points, 6 steps) to 14 min (72 atoms, 16 k-points, 8 steps) on 16 vCPUs (AMD EPYC), summing to 50 min.", "r²SCAN single point, 9 runs (spin-polarised): from 55 s (24 atoms, 693 k-points) to 11 min (72 atoms, 36 k-points, cell with vacuum) on 16 vCPUs (AMD EPYC), summing to 53 min.", "Together these used 30 vCPU-hours.", "These runs were for 6 cuts of its faces together."]}}